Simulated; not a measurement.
{"formula": "TaRu3", "space_group": "Imm2", "property": "Mössbauer parameters", "of": {"nucleus": "99Ru"}, "method": {"name": "r²SCAN", "program": "dft", "known_error": "In our tests its isomer shifts missed 11 measured ones by 0.06 mm/s on average, of a range of 1.9."}, "notes": ["The parameters are for atoms at rest. Velocities are for the γ ray of 89.4 keV. The coupling is eQVzz, for the excited level's tabulated quadrupole moment Q of +231 mb (Stone, IAEA, INDC(NDS)-0833, 2021). A site's number counts its element's sites in the structure's order.", "The isomer shift is against Ru metal, from the density at the nucleus by a straight line that is fitted to the measured shifts of 11 sites. Four of those are complex ions, which we calculated in salts of our own choice. We haven't compared this nucleus's calculated couplings with measured ones.", "Spin–orbit coupling is left out, which can move the gradients at and beside Ta. In our tests it moved some heavy elements' by next to nothing, and Bi's in Bi₂Se₃ by over half.", "Where the asymmetry is near 1, the signs and Vzz's axis say little."], "caution": "The crystal's structure or ground state is in some doubt; see the notes after the results.", "values": {"sites": {"Ru1": {"isomer_shift_mm_per_s": 0.04, "quadrupole_coupling_mm_per_s": -0.13, "Vzz_1e21_V_per_m2": -1.62, "asymmetry": 0.11, "Vzz_axis": "along c"}, "Ru2": {"isomer_shift_mm_per_s": 0.0, "quadrupole_coupling_mm_per_s": -0.19, "Vzz_1e21_V_per_m2": -2.49, "asymmetry": 0.85, "Vzz_axis": "towards a neighbouring Ru"}}, "mean_isomer_shift_mm_per_s": 0.01}, "structure": {"cell": {"a": 2.786, "b": 8.773, "c": 4.751}, "sites": [["Ta", "2a", 0, 0, 0], ["Ru", "2b", 0, 0.5, 0.0051], ["Ru", "4d", 0, 0.2473, 0.6739]], "relaxed_in": "r²SCAN", "starting_structure": "a calculated one from the Alexandria database"}, "ground_state": {"method": "r²SCAN", "program": "dft", "energy_above_hull_meV_per_atom": 103, "magnetic_order": "none"}, "notes_on_the_results": {"notes": ["By Löwdin's projections, Ru1's d orbitals hold 7.26 electrons, and dxy + dx²−y² − (dxz + dyz)/2 − dz² is −0.17, with z along the axis of Vzz; Ru2's d orbitals hold 7.25 electrons, and dxy + dx²−y² − (dxz + dyz)/2 − dz² is −0.02, with z along the axis of Vzz. These counts move charge from anions to cations, so they compare only between sites with like neighbours, and to about 0.03 electron. A positive imbalance makes Vzz more positive, but uneven p orbitals, which aren't counted, often outweigh it.", "The remaining notes are on the crystal's structure and ground state.", "Another structure of this formula, one from the Materials Project in space group Pm-3m, lies 38 meV per atom below the crystal."]}, "run_times": {"this_property": ["r²SCAN single point with electric field gradients, 2 runs (4 atoms): 15 s (7,680 k-points) and 27 s (18,432 k-points) on 16 vCPUs (AMD EPYC).", "r²SCAN single point (4 atoms, 3,645 k-points): 52 s on 4 vCPUs (AMD EPYC).", "Together these used 15 vCPU-minutes."]}}